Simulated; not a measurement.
{"step": "Al(CH3CH(CH2)CH3)3Br* → Al(CH3CH(CH2)CH3)2Br* + CH3CH(CH2)CH3*", "abbreviations": {"CH3CH(CH2)CH3": "isobutyl, C4H9"}, "face": "D0₂₃-ZrAl₃(110)", "about": "Part of a network of reactions for the thermal atomic layer deposition of ZrAl3 on itself. The slab was cut from the crystal at rev-vdW-DF2's lattice (a = 4.007, c = 17.296 Å), and is 8.6 Å thick, with its lowest 57% of atoms held and Al outermost. In rev-vdW-DF2 it had the lowest surface energy of 26 endings of 5 low-index faces that aren't polar, each in its smallest cell, at chemical potentials midway between those of the film's equilibria with its two neighbouring solids. In rev-vdW-DF2's tests of this slab with Cl, CO and an adatom, a finer k-mesh than the energies' moved an energy of adsorption by up to 0.03 eV (1.9%), a wider cell (where the site was the same) by 0.01 eV (0.7%), and more held layers by 0.05 eV (3.6%), where the percentages are of those energies' mean size. The film is taken to be this form of the crystal, though it may grow in another, or be amorphous.", "method": "Plane-wave PAW DFT in our DFT code. rev-vdW-DF2 made the structures and vibrations, from starts that learned potentials proposed, and r²SCAN+rVV10, optB88-vdW and RPBE are single points on those structures. optB88-vdW is close kin to rev-vdW-DF2, so their agreement shows little, and RPBE has no dispersion, so it binds large fragments too weakly. A star marks what is adsorbed. Each fragment is alone in its cell on a clean face, where a film that grows is crowded and rough. Energies are electronic, with no zero-point energy unless they say so. The slab is Al110Zr30, with its lowest 80 atoms held, in a cell of 2.45 nm² by 30 Å, with a dipole correction. Its k-mesh is 2×2 shifted for structures and 2×2 shifted for energies, which are extrapolated from a Gaussian smearing of 0.2 eV. Each energy had a search for lower electronic states. rev-vdW-DF2's also tested for a magnet, and the other methods have spin only where it found one. Wavenumbers are with the slab held still, so by the reduced mass the stretch of a bond to one of its atoms is too low, by up to about half where that atom is much the lighter. Reactants and products are each at their lowest found, and apart, from runs that aren't among those timed here. Atoms count as bonded within 1.22 times the sum of their covalent radii plus 0.1 Å, and hollows of different stacking aren't told apart.", "search": "The learned potential PET-MAD began 36 scans and 80 guesses with the bonds half made, and refined the lowest. Another learned potential climbed from 32 copies of the lowest tops. DFT tried 4 of the lowest paths, and a lower one may exist. Moves between sites and conformers are taken to be faster than the step. One calculator jumped between all these structures, which is the likely cause of any warning on its trajectory's energy.", "known_errors": ["Against 15 barriers of small molecules on Ru, Rh, Ir and NiAl, derived from measurements (three are those of functionals that match molecular beams, one of them RPBE), the mean absolute error was 0.41 eV (46% of the mean size) in rev-vdW-DF2, 0.50 (55%) in r²SCAN+rVV10, 0.35 (39%) in optB88-vdW and 0.16 (18%) in RPBE. On average rev-vdW-DF2 put the 7 from the gas 0.56 eV (77%) too low, the 5 splittings on the surface 0.29 eV (31%) too low and the 3 recombinations 0.28 eV (22%) too high. In rev-vdW-DF2, 29 differences between them of over 0.2 eV (0.87 on average) were 58% off, and 86% had the right sign. So rev-vdW-DF2 missed our pass mark (0.2 eV and 25%, with differences under 50% off and 85% right in sign). RPBE met it. Trends between faces are barely tested. No measured case had a halogen, a precursor or a large ligand, or was on Mo or a silicide.", "In all 26 whole reactions that were checked against tabulated enthalpies (of metal halides, carbonyls and RuO₄), all four methods put the way from the gaseous precursor to the film too far uphill, by a mean 1.6 to 1.9 eV a molecule (47% to 57% of the mean size). Their spread doesn't show this error, and how it's shared among the steps is unknown.", "A random 162 steps were searched again on PET-MAD alone, about three times as hard and from another seed. In rev-vdW-DF2 its top was over 0.1 eV lower (about 14% of a typical barrier) in 24, and that much higher in 11. Only 10 of the lower ones were converged saddles that lead to the products, and those were at most 0.5 eV lower.", "As a test of the program alone, VASP made r²SCAN+rVV10 single points on the same structures for 1099 steps of smaller fragments without spin. Its barriers differed from our DFT code's by a mean 0.004 eV (0.6% of their mean size), and by at most 0.03."], "outcome": "On the lowest proposed path DFT couldn't converge this step's saddle, so the barrier is only an estimate, which may be too high or too low. The top is no stationary point: DFT relaxed it with its reacting coordinates held where PET-MAD's path was highest, and with springs on any other bond within the adsorbate that was about to part. ", "reaction_energy_eV": {"rev-vdW-DF2": -0.61, "r²SCAN+rVV10": -0.64, "optB88-vdW": -0.44, "RPBE": -0.38, "range": "0.26 eV, 50% of their mean size (0.20 eV without RPBE)", "signs": "agree"}, "in_rev-vdW-DF2": {"apart": {"Al(CH3CH(CH2)CH3)3Br*": "Br to 1 Al", "Al(CH3CH(CH2)CH3)2Br*": "Al to 3 Al and 1 Zr; Br to 1 Al; C to 1 Al", "CH3CH(CH2)CH3*": "C to 1 Al"}, "at_the_top": {"bonds_to_the_slab_Å": {"Br2–Al(s)": [2.87], "C29–Al(s)": [2.04]}, "own_bonds_Å": {"Al1–Br2": 2.37, "Al1–C3": 1.97, "C3–C6": 1.54, "C6–C8": 1.53, "C6–C12": 1.53, "Al1–C16": 1.96, "C16–C19": 1.55, "C19–C21": 1.53, "C19–C25": 1.53, "C29–C32": 1.53, "C32–C34": 1.53, "C32–C38": 1.53}, "bader_charge_e": -0.88, "bader_charges_e": {"Al1": 2.17, "Br2": -0.81, "C3": -0.7, "C6": 0.09, "C8": 0.03, "C12": 0.01, "C16": -0.71, "C19": 0.08, "C21": 0.02, "C25": 0.02, "C29": -0.61, "C32": 0.08, "C34": 0.01, "C38": 0.02}, "work_function_eV": {"clean": 4.21, "with_it": 3.84}, "largest_move_of_a_slab_atom_Å": 0.23, "structure_Å": "Al1 0.00 0.00 4.32; Br2 1.36 -1.06 2.69; C3 -1.05 -1.30 5.36; H4 -0.64 -1.25 6.39; H5 -2.09 -0.93 5.46; C6 -1.07 -2.76 4.89; H7 -0.02 -3.08 4.71; C8 -1.66 -3.68 5.96; H9 -2.71 -3.41 6.16; H10 -1.65 -4.73 5.63; H11 -1.11 -3.61 6.90; C12 -1.83 -2.93 3.57; H13 -1.41 -2.31 2.76; H14 -2.89 -2.67 3.69; H15 -1.78 -3.98 3.22; C16 0.49 1.87 4.68; H17 -0.47 2.37 4.92; H18 1.08 1.92 5.61; C19 1.23 2.63 3.55; H20 0.88 2.27 2.57; C21 2.74 2.39 3.61; H22 2.99 1.32 3.54; H23 3.25 2.92 2.79; H24 3.15 2.77 4.56; C25 0.92 4.13 3.61; H26 1.25 4.56 4.57; H27 -0.16 4.33 3.50; H28 1.45 4.68 2.81; C29 -2.08 1.07 2.23; H30 -1.38 1.90 2.45; H31 -1.68 0.13 2.69; C32 -3.46 1.37 2.84; H33 -3.97 2.09 2.15; C34 -4.33 0.12 2.93; H35 -3.92 -0.57 3.68; H36 -5.36 0.37 3.23; H37 -4.37 -0.41 1.97; C38 -3.39 2.09 4.19; H39 -2.91 1.44 4.95; H40 -2.80 3.02 4.12; H41 -4.39 2.35 4.56; Al(s) 0.53 -0.67 -0.02; Al(s) -1.88 0.77 0.22"}}, "notes": ["Whatever has over nine atoms other than H is in a wider cell than the rest. Each energy is taken against its own cell's clean slab."], "run_times": ["a search for a fragment's poses with the learned potential PET-MAD (181 atoms): 2,480 s on 16 vCPUs (Intel Xeon).", "a search for a step's saddles with the learned potential PET-MAD (181 atoms): 7,382 s on 16 vCPUs (Intel Xeon).", "rev-vdW-DF2 search for a saddle and its ends in our DFT code, with the learned potential PET-MAD choosing the steps, 2 runs (181 atoms): 2,270 to 9,406 s each on 16 vCPUs (Intel Xeon).", "rev-vdW-DF2 relaxation of a slab in our DFT code (140 atoms): 65 s on 16 vCPUs (AMD EPYC).", "rev-vdW-DF2 single point on a slab in our DFT code, with a search for lower electronic states, 3 runs (140 to 181 atoms): 97 to 773 s each on 16 vCPUs (Intel Xeon).", "r²SCAN+rVV10 single point on a slab in our DFT code, with a search for lower electronic states, 2 runs (140 to 181 atoms): 175 to 196 s each on 16 vCPUs (AMD EPYC).", "optB88-vdW single point on a slab in our DFT code, with a search for lower electronic states, 2 runs (140 to 181 atoms): 56 to 140 s each on 16 vCPUs (AMD EPYC, Intel Xeon).", "RPBE single point on a slab in our DFT code, with a search for lower electronic states, 2 runs (140 to 181 atoms): 41 to 48 s each on 16 vCPUs (AMD EPYC).", "searches for saddles and their ends with a learned potential, and not DFT (181 atoms): 13 s on one shared H100.", "rev-vdW-DF2 force constants of an adsorbate by finite differences in our DFT code, 7 runs (181 atoms): 1,010 to 2,520 s each on 16 vCPUs (AMD EPYC, Intel Xeon)."]}